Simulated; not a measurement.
{"material": "amorphous HfO₂", "defect": "Os in place of Hf", "method": "These results are calculated by density functional theory, in the hybrid HSE06 unless a key names another functional. The film is modelled by 6 periodic cells, with no surface, which were chosen from 12 for a low energy and a wide gap. First the learned potential PET-MAD-S 1.6 quenched them from the melt at about 70 K/ps, with springs to keep hot anions from pairing. r²SCAN then aged each by keeping whichever of over 100 local disturbances lowered it, and r²SCAN+rVV10 relaxed it to zero stress. Plain r²SCAN then relaxed its atoms once more. Each site is a random Hf atom of a cell. The film only relaxes about the defect, and isn't melted or annealed with it, so an impurity that was there during growth may be bonded otherwise. Our plane-wave PAW DFT code relaxed each charge at fixed volume and spin, first in r²SCAN (500 eV) from distorted starts and from the neighbouring charges' structures, and then in HSE06 (450 eV) from the best of those, at Γ. Spin–orbit coupling and zero-point motion are left out. Charged cells have Kumagai and Oba's correction, and vertical levels that of Gake et al., both in our own code, with the film's dielectric constants from perturbation theory in r²SCAN, at Γ in one to three of its cells.", "known_error": "In our tests, mostly on vacancies, H and main-group guests in oxides and nitrides, a site's thermodynamic level in HSE06 moved by 0.05 eV in VASP at the same structures (root mean square), by 0.2 in a cell four times as large, and by 0.2 with 60% more starts, which moved a mean of six sites by 0.1. Most hardly moved, and a few by 1 eV or more. Those starts moved HSE06's vertical levels by 0.4 eV, and formation energies in both HSE06 and r²SCAN by 0.2, apart from two sites in Si₃N₄. Where we compared them, HSE06's gaps of such cells lay from about 1.5 eV under measured ones (SiO₂ and AlN) to about 1 over (Nb₂O₅), so whether a level near an edge is in a real film's gap isn't settled.", "check_against_measurements": "In HSE06, eleven vertical levels in amorphous oxides were 0.9 eV from measured absorption, photoemission and detrapping energies (root mean square), which misses our bar of 0.6, though an absorption also has the attraction that these leave out. The error in a change was 1.2 eV, against 2.1 for predicting none. HSE06's thermodynamic levels in two silicate glasses failed against redox potentials in melts: under 80% of pairs were in order, and changes were worse than predicting none. A melt compensates each charge and these cells don't, and the errors follow the defect's charge, by about 1 eV for each unit.", "definitions": "A level is the Fermi level at which two relaxed charges are equal in energy, whatever barrier lies between them. A vertical level keeps the atoms of its first charge, and has no attraction between electron and hole. Each method's edges are its own highest filled and lowest empty levels of the same cell with nothing added. They can be tail states, and they and the film's own traps can lie on the miscoordinated atoms that a fast quench leaves. U is the level at which a charge gains an electron less that at which it loses one. It is given only at sites where every carrier is on or beside the defect, and the spin on the Os changes in both steps with no bond between anions made or broken, so its mean needn't be the difference of the mean levels. A carrier counts as spread if under about half of it lies in a sphere of 15 atoms' volume. So small a cell can't hold a shallow, hydrogen-like state. A state with no unpaired electron is spin-restricted. Each method has its own state of each charge, which is the lowest that it found, except that one with a spread carrier has to be 0.7 eV lower to count, and one with a carrier trapped elsewhere 0.5 eV. Charges that weren't tried can be lower, as the film itself can trap further carriers. A bond is any contact within 0.45 Å of the covalent radii's sum that no third atom bridges at over 80°. Formation energies have the Fermi level at the method's own valence edge, and exchange atoms with hcp Os and hcp Hf. They leave out what the glass itself gained, where undoing the defect shows a gain. If the Os held all the change, its formal valence would be the charge plus 4. An atom's spin or share is that in its Voronoi cell.", "charges_tried": ["+2", "+1", "0", "−1", "−2"], "site": "2 of 6", "place_angstrom": [2.44, 4.19, 1.81], "bonds_of_the_Hf_that_was_there_in_r2scan": "O at 1.99, O at 2.06, O at 2.08, O at 2.10, O at 2.23, O at 2.39 Å", "the_host_cells_atoms_by_number_of_bonds_in_r2scan": {"Hf": {"6": 9, "7": 20, "8": 6, "9": 1}, "O": {"2": 1, "3": 37, "4": 32, "5": 2}}, "structure_before_relaxing_made_from_the_r2scan_host": {"lattice_angstrom": [[10.716, 0.198, -0.135], [0.195, 10.856, 0.181], [-0.131, 0.181, 10.721]], "positions_angstrom": {"Hf1": [1.67, 3.96, 5.41], "Hf2": [6.84, 9.04, 3.73], "Hf3": [1.4, 0.49, 5.13], "Hf4": [10.37, 1.7, 2.47], "Hf5": [6.75, 5.89, 2.44], "Hf6": [5.94, 1.47, 8.75], "Hf7": [9.3, 11.17, 10.78], "Hf8": [10.06, 5.91, 7.61], "Hf9": [9.34, 3.9, 4.69], "Hf10": [2.89, 4.46, 9.14], "Hf11": [5.9, 4.32, 7.35], "Hf12": [5.94, 4.17, 10.67], "Hf13": [2.96, 1.64, 7.52], "Hf14": [10.06, 9.2, 4.92], "Hf15": [5.26, 6.97, 9.06], "Hf16": [3.14, 9.58, 9.57], "Hf17": [7.66, 6.71, 5.67], "Hf18": [6.6, 9.41, 0.5], "Hf19": [4.82, 9.37, 6.46], "Hf20": [9.97, 4.2, 0.06], "Hf21": [1.61, 8.99, 2.24], "Hf22": [10.19, 6.52, 2.88], "Hf23": [7.77, 9.19, 8.01], "Hf24": [6.88, 1.93, 2.2], "Hf25": [0.23, 10.12, 8.13], "Hf26": [4.4, 6.13, 4.87], "Hf27": [4.11, 7.13, 1.28], "Hf28": [2.0, 7.46, 6.84], "Hf29": [1.72, 1.21, 0.14], "Hf30": [8.98, 7.84, 10.76], "Hf31": [9.47, 2.66, 7.6], "Hf32": [4.57, 2.64, 4.63], "Hf33": [1.31, 6.86, 10.36], "Hf34": [4.22, 10.75, 2.73], "Hf35": [7.54, 0.67, 5.51], "O36": [5.91, 6.32, 6.53], "O37": [1.08, 9.46, 6.24], "O38": [8.3, 10.36, 4.19], "O39": [10.89, 7.74, 1.1], "O40": [1.42, 5.94, 8.25], "O41": [3.9, 3.96, 0.49], "O42": [8.36, 4.91, 6.44], "O43": [4.77, 8.72, 10.52], "O44": [1.63, 2.27, 1.87], "O45": [2.92, 12.92, 5.52], "O46": [9.86, 4.17, 8.78], "O47": [5.77, 6.01, 0.48], "O48": [3.08, 4.05, 3.8], "O49": [10.38, 2.18, 0.23], "O50": [2.34, 2.45, 9.4], "O51": [8.77, 2.79, 3.06], "O52": [10.02, 6.48, 9.68], "O53": [5.26, 10.09, 4.49], "O54": [4.22, 5.5, 7.98], "O55": [8.57, 6.46, 1.55], "O56": [6.48, 1.84, 4.32], "O57": [3.57, 8.38, 7.98], "O58": [6.67, 10.97, 7.29], "O59": [7.33, 10.84, 9.79], "O60": [0.13, 5.08, 4.43], "O61": [7.0, 8.8, 5.87], "O62": [0.42, 2.4, 4.34], "O63": [8.83, 2.14, 5.75], "O64": [1.35, 4.74, 10.56], "O65": [10.68, 10.97, 4.02], "O66": [6.36, 8.0, 1.96], "O67": [7.37, 2.75, 7.96], "O68": [8.59, 9.35, 1.06], "O69": [3.64, 8.67, 2.54], "O70": [2.53, 3.62, 7.25], "O71": [4.54, 1.8, 2.78], "O72": [8.55, 0.98, 1.52], "O73": [10.65, 4.05, 6.44], "O74": [2.51, 5.83, 5.66], "O75": [3.22, 0.0, 0.67], "O76": [6.55, 5.36, 8.98], "O77": [4.63, 5.95, 2.85], "O78": [8.79, 7.82, 4.11], "O79": [1.26, 8.44, 8.75], "O80": [4.18, 0.38, 8.78], "O81": [0.54, 10.55, 1.32], "O82": [3.32, 10.74, 6.54], "O83": [2.19, -0.24, 3.37], "O84": [8.21, 5.38, 3.88], "O85": [5.37, 4.34, 5.25], "O86": [2.31, 6.24, 1.68], "O87": [6.34, 3.89, 2.11], "O88": [6.27, 7.04, 4.18], "O89": [4.9, 2.24, 6.76], "O90": [5.87, 8.63, 8.04], "O91": [10.81, 4.87, 1.8], "O92": [6.27, 1.91, 0.17], "O93": [0.72, 1.14, 7.0], "O94": [8.09, 4.01, 0.23], "O95": [6.27, 10.57, 2.16], "O96": [10.72, 7.36, 6.23], "O97": [2.37, 8.43, 0.4], "O98": [3.75, 7.97, 5.53], "O99": [9.25, 10.14, 6.7], "O100": [8.51, 7.34, 7.49], "O101": [0.61, 8.02, 3.7], "O102": [9.55, 9.42, 9.36], "O103": [4.92, 3.32, 8.99], "O104": [7.22, 8.08, 9.89], "O105": [3.35, 6.57, 10.04], "O106": [1.63, 10.9, 9.43], "O107": [9.58, 1.03, 8.72], "Os108": [2.44, 4.19, 1.81]}}, "gap_in_hse06_ev": 5.43, "gap_in_r2scan_ev": 4.33, "levels": [{"charges": "+2/+1", "above_valence_edge_in_hse06_ev": 1.84, "below_conduction_edge_in_hse06_ev": 3.59, "above_valence_edge_in_r2scan_ev": 1.21}, {"charges": "+1/0", "above_valence_edge_in_hse06_ev": 2.58, "below_conduction_edge_in_hse06_ev": 2.85, "above_valence_edge_in_r2scan_ev": 1.93}, {"charges": "0/−1", "above_valence_edge_in_hse06_ev": 3.18, "below_conduction_edge_in_hse06_ev": 2.25, "above_valence_edge_in_r2scan_ev": 2.53}, {"charges": "−1/−2", "above_valence_edge_in_hse06_ev": 3.9, "below_conduction_edge_in_hse06_ev": 1.54, "above_valence_edge_in_r2scan_ev": 3.16}], "vertical_levels": [{"from_charge": "+2", "to_charge": "+1", "above_valence_edge_in_hse06_ev": 3.33, "below_conduction_edge_in_hse06_ev": 2.1}, {"from_charge": "+1", "to_charge": "+2", "above_valence_edge_in_hse06_ev": 0.51, "below_conduction_edge_in_hse06_ev": 4.92}, {"from_charge": "+1", "to_charge": "0", "above_valence_edge_in_hse06_ev": 3.73, "below_conduction_edge_in_hse06_ev": 1.71}, {"from_charge": "0", "to_charge": "+1", "above_valence_edge_in_hse06_ev": 1.43, "below_conduction_edge_in_hse06_ev": 4.0}, {"from_charge": "0", "to_charge": "−1", "above_valence_edge_in_hse06_ev": 4.31, "below_conduction_edge_in_hse06_ev": 1.12}, {"from_charge": "−1", "to_charge": "0", "above_valence_edge_in_hse06_ev": 2.12, "below_conduction_edge_in_hse06_ev": 3.31}, {"from_charge": "−1", "to_charge": "−2", "above_valence_edge_in_hse06_ev": 4.89, "below_conduction_edge_in_hse06_ev": 0.54}, {"from_charge": "−2", "to_charge": "−1", "above_valence_edge_in_hse06_ev": 2.82, "below_conduction_edge_in_hse06_ev": 2.61}], "u_by_charge_in_hse06_ev": {"+1": 0.74, "0": 0.6, "−1": 0.71}, "gained_by_the_glass_itself_in_hse06_ev": 0.08, "gained_by_the_glass_itself_in_r2scan_ev": 0.04, "states_in_hse06": [{"charge": "+2", "unpaired_electrons": 2, "carriers": "on or beside the defect", "lowest_of_the_charges_tried_at_fermi_levels": "below 1.84 eV", "formation_energy_in_r2scan_ev": 5.82, "correction_included_in_hse06_ev": 0.15, "bonds_of_the_added_Os": "O at 1.75, O at 1.77, O at 1.95, O at 1.98, O at 2.01, O at 2.08 Å", "atoms_with_most_spin": [{"atom": "Os108", "spin": 1.21}, {"atom": "O41", "spin": 0.25, "from_the_added_atom_angstrom": 1.8, "bonds": "Os at 1.77, Hf at 2.59, Hf at 2.81 Å"}, {"atom": "O48", "spin": 0.2, "from_the_added_atom_angstrom": 1.8, "bonds": "Os at 1.75, Hf at 2.16 Å"}, {"atom": "O44", "spin": 0.11, "from_the_added_atom_angstrom": 2.0, "bonds": "Os at 2.01, Hf at 2.03, Hf at 2.25 Å"}], "other_minima": [{"uncorrected_energy_over_this_in_hse06_ev": 0.09, "unpaired_electrons": 0}], "unpaired_electrons_tried_in_either_method": [0, 2], "starts": {"HSE06": 2, "r²SCAN": 14}, "largest_force_ev_per_angstrom": 0.008, "relaxed_positions_of_atoms_that_moved_over_0.15_angstrom": {"Hf11": [5.61, 4.31, 7.36], "Hf12": [6.08, 4.17, 10.63], "Hf31": [9.17, 2.83, 7.68], "Hf32": [4.64, 2.24, 4.88], "Hf35": [7.66, 0.53, 5.55], "O36": [5.95, 6.05, 6.32], "O41": [3.57, 3.84, 0.83], "O45": [2.83, 13.13, 5.47], "O46": [10.01, 4.22, 8.77], "O48": [2.52, 4.22, 3.47], "O54": [4.15, 5.71, 7.93], "O56": [6.58, 1.74, 4.4], "O57": [3.45, 8.84, 7.88], "O67": [7.18, 2.87, 8.08], "O78": [8.89, 7.71, 4.11], "O80": [4.05, 0.46, 8.8], "O82": [3.64, 11.07, 6.21], "O84": [7.98, 5.22, 4.0], "O85": [4.84, 4.15, 5.24], "O89": [4.92, 2.24, 6.97], "O90": [5.85, 8.45, 7.96], "O93": [0.98, 1.01, 7.04], "O94": [8.15, 4.01, 0.06], "O103": [4.74, 3.47, 9.12], "O106": [1.46, 10.89, 9.61], "O107": [9.49, 1.1, 8.61], "Os108": [2.12, 4.23, 1.77]}}, {"charge": "+1", "unpaired_electrons": 3, "carriers": "on or beside the defect", "lowest_of_the_charges_tried_at_fermi_levels": "above 1.84 eV and below 2.58 eV", "formation_energy_in_r2scan_ev": 7.03, "correction_included_in_hse06_ev": 0.02, "bonds_of_the_added_Os": "O at 1.92, O at 1.93, O at 1.95, O at 1.99, O at 2.00, O at 2.04 Å", "atoms_with_most_spin": [{"atom": "Os108", "spin": 2.0}, {"atom": "O44", "spin": 0.24, "from_the_added_atom_angstrom": 1.9, "bonds": "Os at 1.92, Hf at 2.04, Hf at 2.65 Å"}, {"atom": "O48", "spin": 0.22, "from_the_added_atom_angstrom": 1.9, "bonds": "Os at 1.93, Hf at 2.12, Hf at 2.56 Å"}, {"atom": "O41", "spin": 0.15, "from_the_added_atom_angstrom": 2.0, "bonds": "Os at 2.00, Hf at 2.10, Hf at 2.47, Hf at 2.57 Å"}], "other_minima": [{"uncorrected_energy_over_this_in_hse06_ev": 0.3, "unpaired_electrons": 3}, {"uncorrected_energy_over_this_in_hse06_ev": 0.42, "unpaired_electrons": 1}], "unpaired_electrons_tried_in_either_method": [1, 3], "starts": {"HSE06": 3, "r²SCAN": 17}, "largest_force_ev_per_angstrom": 0.035, "relaxed_positions_of_atoms_that_moved_over_0.15_angstrom": {"Hf2": [7.09, 9.05, 3.66], "Hf4": [10.32, 1.59, 2.33], "Hf6": [5.93, 1.32, 8.42], "Hf9": [9.4, 3.86, 4.56], "Hf11": [6.17, 4.36, 7.33], "Hf13": [2.78, 1.55, 7.57], "Hf17": [7.8, 6.61, 5.61], "Hf18": [6.46, 9.54, 0.5], "Hf19": [4.72, 9.56, 6.67], "Hf21": [1.46, 9.07, 2.33], "Hf23": [7.86, 9.03, 7.88], "Hf26": [4.49, 6.29, 4.95], "Hf29": [3.7, 1.85, 0.69], "Hf31": [9.63, 2.57, 7.46], "Hf34": [4.33, 10.38, 2.99], "Hf35": [7.61, 0.83, 5.61], "O36": [6.03, 6.21, 6.4], "O38": [8.32, 10.54, 4.27], "O41": [3.84, 3.95, 0.71], "O42": [8.24, 4.72, 6.43], "O44": [1.93, 2.32, 1.6], "O45": [2.82, 13.04, 5.52], "O48": [2.77, 4.06, 3.52], "O49": [10.28, 2.22, 0.39], "O50": [3.07, 2.43, 9.47], "O53": [5.44, 9.87, 4.67], "O54": [4.36, 5.39, 8.07], "O55": [8.59, 6.31, 1.44], "O58": [6.63, 10.69, 7.13], "O59": [7.23, 11.04, 9.88], "O61": [7.85, 8.64, 5.78], "O62": [0.43, 2.36, 4.13], "O63": [9.09, 2.11, 5.56], "O65": [10.71, 10.81, 3.95], "O67": [7.48, 2.28, 7.44], "O69": [3.53, 8.57, 2.66], "O70": [2.34, 3.57, 7.35], "O71": [4.39, 1.62, 2.82], "O75": [3.93, -0.19, 0.67], "O76": [6.67, 5.46, 8.97], "O78": [8.88, 7.89, 3.74], "O80": [4.29, 0.05, 8.47], "O81": [0.31, 10.45, 1.41], "O82": [3.18, 10.81, 6.35], "O85": [5.0, 4.31, 5.35], "O89": [4.79, 2.03, 6.72], "O90": [5.96, 8.36, 7.73], "O92": [5.77, 2.01, 0.54], "O94": [8.08, 3.74, 0.13], "O95": [6.36, 10.57, 2.33], "O98": [3.72, 8.05, 5.66], "O99": [9.3, 10.33, 6.8], "O100": [8.51, 7.11, 7.61], "O103": [5.55, 3.22, 8.95], "O104": [7.14, 8.2, 9.82], "O106": [1.92, 11.05, 9.06], "O107": [9.72, 1.08, 8.8], "Os108": [2.14, 4.22, 1.7]}}, {"charge": "0", "unpaired_electrons": 2, "carriers": "on or beside the defect", "lowest_of_the_charges_tried_at_fermi_levels": "above 2.58 eV and below 3.18 eV", "formation_energy_in_r2scan_ev": 8.96, "bonds_of_the_added_Os": "O at 1.96, O at 2.00, O at 2.03, O at 2.04, O at 2.04, O at 2.13 Å", "atoms_with_most_spin": [{"atom": "Os108", "spin": 1.44}, {"atom": "O48", "spin": 0.21, "from_the_added_atom_angstrom": 2.0, "bonds": "Os at 1.96, Hf at 2.12, Hf at 2.50 Å"}], "other_minima": [{"uncorrected_energy_over_this_in_hse06_ev": 0.62, "unpaired_electrons": 4}], "unpaired_electrons_tried_in_either_method": [0, 2, 4], "starts": {"HSE06": 2, "r²SCAN": 20}, "largest_force_ev_per_angstrom": 0.04, "relaxed_positions_of_atoms_that_moved_over_0.15_angstrom": {"Hf2": [7.07, 9.05, 3.67], "Hf4": [10.47, 1.65, 2.26], "Hf6": [5.91, 1.33, 8.42], "Hf9": [9.42, 3.85, 4.53], "Hf11": [6.16, 4.38, 7.34], "Hf13": [2.76, 1.55, 7.58], "Hf17": [7.82, 6.61, 5.59], "Hf18": [6.46, 9.56, 0.5], "Hf19": [4.7, 9.57, 6.67], "Hf21": [1.46, 9.06, 2.32], "Hf23": [7.86, 9.03, 7.87], "Hf26": [4.49, 6.28, 4.97], "Hf29": [3.57, 1.92, 0.75], "Hf31": [9.61, 2.59, 7.45], "Hf34": [4.32, 10.4, 2.96], "Hf35": [7.57, 0.84, 5.59], "O36": [6.05, 6.21, 6.39], "O38": [8.3, 10.54, 4.27], "O42": [8.26, 4.73, 6.42], "O44": [1.76, 2.18, 1.66], "O48": [2.79, 4.01, 3.52], "O49": [10.22, 2.23, 0.31], "O50": [2.97, 2.4, 9.49], "O51": [8.84, 2.81, 2.92], "O53": [5.42, 9.88, 4.66], "O54": [4.35, 5.43, 8.06], "O55": [8.58, 6.29, 1.41], "O58": [6.63, 10.7, 7.14], "O59": [7.22, 11.06, 9.88], "O61": [7.84, 8.64, 5.78], "O62": [0.45, 2.38, 4.18], "O63": [9.05, 2.13, 5.56], "O67": [7.45, 2.33, 7.46], "O69": [3.53, 8.57, 2.65], "O70": [2.37, 3.57, 7.34], "O71": [4.3, 1.61, 2.83], "O75": [3.87, -0.16, 0.67], "O78": [8.87, 7.9, 3.72], "O80": [4.28, 0.06, 8.48], "O81": [0.34, 10.47, 1.38], "O82": [3.15, 10.79, 6.38], "O85": [5.0, 4.31, 5.38], "O89": [4.8, 1.99, 6.7], "O90": [5.95, 8.36, 7.72], "O92": [5.74, 2.0, 0.57], "O93": [0.62, 1.23, 6.92], "O94": [8.0, 3.67, 0.17], "O95": [6.36, 10.57, 2.33], "O98": [3.72, 8.04, 5.68], "O99": [9.28, 10.34, 6.78], "O100": [8.51, 7.11, 7.61], "O103": [5.44, 3.23, 8.93], "O104": [7.13, 8.21, 9.82], "O106": [1.89, 11.03, 9.05], "Os108": [2.11, 4.18, 1.7]}}, {"charge": "−1", "unpaired_electrons": 1, "carriers": "on or beside the defect", "lowest_of_the_charges_tried_at_fermi_levels": "above 3.18 eV and below 3.90 eV", "formation_energy_in_r2scan_ev": 11.49, "correction_included_in_hse06_ev": 0.15, "bonds_of_the_added_Os": "O at 2.01, O at 2.02, O at 2.03, O at 2.14, O at 2.19, O at 2.23 Å", "atoms_with_most_spin": [{"atom": "Os108", "spin": 0.77}, {"atom": "O44", "spin": 0.11, "from_the_added_atom_angstrom": 2.0, "bonds": "Os at 2.03, Hf at 2.06, Hf at 2.22 Å"}], "unpaired_electrons_tried_in_either_method": [1, 3, 5], "starts": {"HSE06": 1, "r²SCAN": 20}, "largest_force_ev_per_angstrom": 0.045, "relaxed_positions_of_atoms_that_moved_over_0.15_angstrom": {"Hf2": [7.07, 9.05, 3.68], "Hf4": [10.5, 1.63, 2.27], "Hf6": [5.9, 1.32, 8.4], "Hf9": [9.45, 3.85, 4.52], "Hf11": [6.19, 4.37, 7.34], "Hf13": [2.78, 1.55, 7.58], "Hf17": [7.82, 6.62, 5.61], "Hf18": [6.47, 9.56, 0.5], "Hf19": [4.71, 9.55, 6.66], "Hf21": [1.47, 9.04, 2.32], "Hf23": [7.86, 9.04, 7.88], "Hf26": [4.5, 6.23, 4.98], "Hf29": [3.59, 1.98, 0.77], "Hf31": [9.62, 2.57, 7.45], "Hf34": [4.32, 10.4, 2.93], "Hf35": [7.55, 0.87, 5.57], "O36": [6.06, 6.25, 6.44], "O38": [8.3, 10.53, 4.28], "O42": [8.25, 4.74, 6.44], "O44": [1.75, 2.15, 1.69], "O48": [3.0, 3.95, 3.7], "O49": [10.24, 2.19, 0.31], "O50": [3.0, 2.4, 9.49], "O51": [8.86, 2.79, 2.93], "O53": [5.41, 9.86, 4.65], "O54": [4.38, 5.39, 8.08], "O55": [8.56, 6.32, 1.42], "O58": [6.62, 10.7, 7.11], "O59": [7.23, 11.04, 9.86], "O61": [7.83, 8.64, 5.79], "O62": [0.48, 2.38, 4.18], "O63": [9.05, 2.13, 5.54], "O67": [7.46, 2.31, 7.43], "O69": [3.52, 8.56, 2.64], "O70": [2.36, 3.56, 7.35], "O71": [4.3, 1.6, 2.82], "O75": [3.87, -0.15, 0.67], "O76": [6.67, 5.45, 9.01], "O78": [8.87, 7.9, 3.73], "O80": [4.29, 0.05, 8.49], "O81": [0.35, 10.45, 1.39], "O82": [3.15, 10.75, 6.41], "O85": [5.15, 4.3, 5.41], "O89": [4.78, 2.01, 6.73], "O90": [5.96, 8.38, 7.76], "O92": [5.77, 2.0, 0.59], "O94": [8.03, 3.68, 0.22], "O95": [6.37, 10.57, 2.33], "O98": [3.74, 8.01, 5.67], "O99": [9.29, 10.34, 6.78], "O100": [8.52, 7.13, 7.62], "O103": [5.53, 3.22, 8.95], "O104": [7.14, 8.21, 9.83], "O106": [1.9, 11.02, 9.06], "Os108": [2.14, 4.15, 1.66]}}, {"charge": "−2", "unpaired_electrons": 0, "carriers": "on or beside the defect", "lowest_of_the_charges_tried_at_fermi_levels": "above 3.90 eV", "formation_energy_in_r2scan_ev": 14.65, "correction_included_in_hse06_ev": 0.46, "bonds_of_the_added_Os": "O at 2.03, O at 2.06, O at 2.13, O at 2.15, O at 2.19 Å", "unpaired_electrons_tried_in_either_method": [0, 2, 4], "starts": {"HSE06": 1, "r²SCAN": 16}, "largest_force_ev_per_angstrom": 0.038, "relaxed_positions_of_atoms_that_moved_over_0.15_angstrom": {"Hf2": [7.06, 9.04, 3.66], "Hf4": [10.57, 1.63, 2.27], "Hf6": [5.93, 1.29, 8.38], "Hf9": [9.48, 3.88, 4.5], "Hf11": [6.23, 4.34, 7.36], "Hf13": [2.79, 1.54, 7.6], "Hf18": [6.46, 9.57, 0.5], "Hf19": [4.69, 9.44, 6.55], "Hf23": [7.86, 9.07, 7.87], "Hf24": [7.0, 2.01, 2.26], "Hf29": [3.56, 2.04, 0.8], "Hf31": [9.63, 2.59, 7.44], "Hf34": [4.31, 10.44, 2.9], "Hf35": [7.61, 0.86, 5.56], "O38": [8.31, 10.51, 4.26], "O42": [8.25, 4.78, 6.48], "O44": [1.74, 2.06, 1.75], "O48": [3.29, 4.17, 4.05], "O50": [3.01, 2.42, 9.5], "O51": [8.92, 2.82, 2.91], "O53": [5.4, 9.83, 4.61], "O54": [4.41, 5.28, 8.13], "O55": [8.55, 6.34, 1.43], "O58": [6.61, 10.72, 7.05], "O59": [7.24, 11.04, 9.85], "O61": [7.8, 8.63, 5.77], "O62": [0.53, 2.42, 4.21], "O63": [9.09, 2.16, 5.52], "O64": [1.25, 4.72, 10.44], "O67": [7.5, 2.28, 7.39], "O70": [2.32, 3.54, 7.37], "O71": [4.27, 1.62, 2.9], "O74": [2.54, 5.82, 5.82], "O75": [3.89, -0.12, 0.67], "O76": [6.71, 5.46, 9.02], "O78": [8.87, 7.93, 3.69], "O80": [4.28, 0.09, 8.53], "O81": [0.36, 10.44, 1.41], "O82": [3.2, 10.74, 6.42], "O85": [5.46, 4.27, 5.37], "O86": [2.22, 6.21, 1.54], "O87": [6.42, 4.02, 2.21], "O89": [4.78, 2.1, 6.77], "O90": [5.95, 8.44, 7.78], "O92": [5.75, 2.04, 0.66], "O94": [8.05, 3.68, 0.25], "O95": [6.37, 10.58, 2.32], "O99": [9.29, 10.34, 6.76], "O100": [8.49, 7.16, 7.61], "O103": [5.67, 3.16, 8.99], "O104": [7.14, 8.22, 9.82], "O106": [1.9, 11.03, 9.05], "Os108": [2.12, 4.15, 1.57]}}]}